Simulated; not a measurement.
{"formula": "TlI", "space_group": "Pm-3m", "property": "relaxed structure and ground state", "method": {"name": "B3LYP", "program": "dft", "in_general": "The crystal is relaxed with density functional theory in a plane-wave PAW code, using B3LYP, a hybrid functional that was fitted to molecules, with a fifth of exact exchange, with spin. DFT starts from a learned potential's guess (PET-MAD or PET-OMat) where that lies near the starting structure, and from the starting structure too where the guess goes far. A few collinear magnetic orders are tried wherever a moment survives, and the relaxation keeps the starting symmetry unless such an order lowers it. All this is at 0 K, for perfectly ordered crystals, without zero-point energy, spin–orbit coupling, a Hubbard U or long-range dispersion forces. Here r²SCAN relaxes each crystal first and searches its magnetic orders. B3LYP then relaxes it again on a coarser k-mesh, and its energy is corrected to the usual mesh by the change that r²SCAN shows between the two. In HSE06, where we tested it, that leaves an error of about 2 meV per atom in an insulator, and up to 20 in a metal. Where both functionals give a crystal no moments and a gap of over 0.15 eV, and r²SCAN shows that the coarser mesh displaces its structure, that is corrected in the same way.", "caveats": ["Spin–orbit coupling, which is left out, may narrow this gap. In our tests on 202 insulators with thallium, pooled over methods from PBE and r²SCAN to hybrids and G₀W₀, it took 0.15 eV off the gap in the median, and up to 1.0."]}, "values": {"volume_Å3_per_atom": 42.57, "density_g_per_cm3": 6.46, "formation_energy_eV_per_atom": -0.77, "band_gap_eV": 3.14, "least_direct_gap_eV": 3.32, "magnetic_order": "none"}, "structure": {"cell": {"a": 4.399}, "sites": [["Tl", "1a", 0, 0, 0], ["I", "1b", 0.5, 0.5, 0.5]], "relaxed_in": "B3LYP", "starting_structure": "a calculated one from the Materials Project", "before_relaxation": {"space_group": "Pm-3m", "cell": {"a": 4.238}, "sites": [["Tl", "1a", 0, 0, 0], ["I", "1b", 0.5, 0.5, 0.5]]}}, "notes_on_the_results": {"notes": ["Relaxed TlI: space group Pm-3m, 2 atoms in the primitive cell, 42.57 Å³ per atom, 6.46 g/cm³", "Neighbours: Tl has 8 I at 3.81 Å [TlI₈ cube]. I has 8 Tl at 3.81 Å.", "Formation energy: −0.770 eV per atom, from hcp Tl (space group P6_3/mmc) and solid I₂ (space group Cmce).", "Magnetism: no moments.", "r²SCAN had relaxed the crystal to 38.24 Å³ per atom.", "Band gap (B3LYP): 3.14 eV, indirect, from a point near k = (0.17, 0.17, 0.17) to R. The least direct gap is 3.32 eV, at X. Spin–orbit coupling, which is left out, may narrow this gap. In our tests on 202 insulators with thallium, pooled over methods from PBE and r²SCAN to hybrids and G₀W₀, it took 0.15 eV off the gap in the median, and up to 1.0. On this structure r²SCAN's gap is 2.37 eV, and its least direct gap is 2.66 eV. Here k is in the reciprocal axes of the conventional cell."]}, "run_times": {"this_calculation": ["r²SCAN single point, 3 runs (2 atoms): from 2 s (54 k-points) to 6 s (108 k-points, spin-polarised) on 4 vCPUs (Intel Xeon), summing to 11 s.", "r²SCAN relaxation, 2 runs (2 atoms, 4 steps): 7 s (500 k-points) and 15 s (108 k-points) on 4 vCPUs (Intel Xeon).", "B3LYP relaxation (2 atoms, 54 k-points, 5 steps): 11 s on 16 vCPUs (Intel Xeon).", "r²SCAN single point with band energies, 2 runs (2 atoms, 108 k-points): 3 s (bands at 18 k-points) and 4 s (bands at 49 k-points) on 4 vCPUs (Intel Xeon).", "B3LYP single point with band energies (2 atoms, 108 k-points, bands at 4 k-points): 9 s on 16 vCPUs (Intel Xeon).", "Together these used 8.0 vCPU-minutes."]}}